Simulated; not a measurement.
{"formula": "LaNi9Ge2", "space_group": "I4_1/amd", "property": "electric field gradients and quadrupole couplings", "method": {"name": "r²SCAN", "program": "our DFT code", "known_error": "In our tests on 74 crystals, 83 quadrupole couplings of various elements lay typically 10% from the measured ones, and within 25% four times in five, though small ones can be far off."}, "notes": ["The gradients are for atoms at rest. Vzz is the tensor's principal value of largest size. A coupling is the size of eQVzz/h, for the isotope's tabulated quadrupole moment Q (Stone, IAEA, INDC(NDS)-0833, 2021). A site's number counts its element's sites in the structure's order."], "caution": "Some of these results are doubtful; see the notes after them.", "values": {"sites": {"La": {"Vzz_1e21_V_per_m2": 4.42, "asymmetry": 0.0, "Vzz_axis": "along c (towards a neighbouring Ni)", "isotope": "139La", "quadrupole_coupling_size_MHz": 22.0, "highest_NQR_line_MHz": 4.71}, "Ni1": {"Vzz_1e21_V_per_m2": 1.57, "asymmetry": 0.0, "isotope": "61Ni", "quadrupole_coupling_size_MHz": 6.14, "highest_NQR_line_MHz": 3.07}, "Ni2": {"Vzz_1e21_V_per_m2": -2.31, "asymmetry": 0.72, "isotope": "61Ni", "quadrupole_coupling_size_MHz": 9.03, "highest_NQR_line_MHz": 4.89}, "Ge": {"Vzz_1e21_V_per_m2": 6.49, "asymmetry": 0.22, "isotope": "73Ge", "quadrupole_coupling_size_MHz": 30.8, "highest_NQR_line_MHz": 5.11}}}, "structure": {"origin_choice": 2, "cell": {"a": 9.899, "c": 6.258}, "sites": [["La", "4a", 0, 0.75, 0.125], ["Ni", "4b", 0, 0.25, 0.375], ["Ni", "32i", 0.1255, 0.0434, 0.1861], ["Ge", "8d", 0, 0, 0.5]], "relaxed_in": "r²SCAN", "starting_structure": "a guess, made by putting other elements into another crystal's structure, and relaxing or resizing it with learned potentials"}, "ground_state": {"method": "r²SCAN", "program": "our DFT code", "energy_above_hull_meV_per_atom": 8, "magnetic_order": "none"}, "notes_on_the_results": {"notes": ["The gradient at Ni1 and Ni2 is less sure than the known error says. In our repeats of gradients over 0.3 × 10²¹ V/m² that passed our other checks, our DFT code's and VASP's sizes differed by over a quarter at 17 of 48 sites of Ni and 12 of 44 of Ir, against 4% of all others.", "At Ni1, Ni2 and Ge, a coarser mesh of k-points may change the gradient by up to a quarter, or by 0.04 × 10²¹ V/m² where it is small."]}, "run_times": {"this_property": ["Our DFT code, r²SCAN single point with electric field gradients, 2 runs (24 atoms): 34 s (320 k-points) and 71 s (640 k-points) on 16 vCPUs (Intel Xeon)."]}}